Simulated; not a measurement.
{"formula": "Cu3NbSe2S2", "space_group": "Cmm2", "property": "point defect", "of": {"defect": "F on S's site"}, "method": {"name": "r²SCAN supercell at one k-point, searched from several starting structures in PBEsol, corrected for its size, and set against HSE06's band edges", "program": "VASP 6.6.1, with our DFT code for the band edges and the permittivity, and pydefect 0.10.1 for the correction"}, "notes": ["Charges from +1 to −1 were calculated, in a supercell of 48 atoms whose images lie 9.8 Å apart. There, at one mean-value k-point, away from Γ, VASP relaxed eleven defect structures with PBEsol, and then, with r²SCAN, the best at each charge that the defect held. A relaxation stops, often at its first step in the second functional, once it is predicted to gain under 4 meV more in the first or 8 meV in the second, and that gain is counted. One that runs out of steps may have up to 50 meV left. The size correction (after Kumagai and Oba) uses a static permittivity of 6.8 to 6.9 by axis.", "F₂ is taken as no richer than at 1000 K and 1 bar, and all else is at 0 K.", "The remaining notes are on the crystal's structure and ground state.", "r²SCAN puts Cu's and Ag's filled d levels too high, so such a compound's gap is typically 0.6 to 1.1 eV too narrow, and can close."], "caution": "Some of these results are doubtful; see the notes after them.", "structure": {"cell": {"a": 7.763, "b": 8.004, "c": 5.568}, "sites": [["Cu", "2a", 0, 0, 0], ["Cu", "4c", 0.25, 0.25, 0.4815], ["Nb", "2a", 0, 0, 0.4952], ["Se", "4d", 0.2585, 0, 0.7445], ["S", "4e", 0, 0.2344, 0.2519]], "relaxed_in": "r²SCAN", "starting_structure": "a calculated one from the Materials Project"}, "values": {"host_band_gap_eV": 2.32, "stable_charges": [1, 0, -1], "transition_levels": [{"charges": "+1/0", "above_valence_band_eV": 1.49, "below_conduction_band_eV": 0.83}, {"charges": "0/-1", "above_valence_band_eV": 2.22, "below_conduction_band_eV": 0.1}], "formation_energy_with_fermi_level_at_valence_band_top_eV": {"+1": 0.89, "0": 2.38, "-1": 4.6}, "formation_energy_with_fermi_level_in_mid_gap_eV": 2.05, "growth_for_these_energies": {"favours_the_defect": "most", "chemical_potentials_from_elements_at_0_K_eV": {"F": -3.55, "S": -0.87}, "in_equilibrium_with": ["elemental Cu", "solid Cu₃NbSe₃S from OQMD", "solid NbF₅ from the Materials Project", "solid Cu₂Nb₃S₆ from our own calculations"]}, "unpaired_electrons": {"+1": 0, "0": 1, "-1": 0}, "capture_of_a_carrier": {"charge_before": 0, "captures": "hole", "zero_phonon_line_eV": 1.49, "relaxation_energy_eV": 0.34, "mean_phonon_energy_meV": 24, "huang_rhys_factor": 14.1, "classical_barrier_to_nonradiative_capture_eV": 0.97, "emission_peak_if_radiative_eV": 1.15, "emission_width_at_300_K_eV": 0.32}}, "ground_state": {"method": "r²SCAN", "program": "our DFT code", "energy_above_hull_meV_per_atom": 0, "magnetic_order": "none"}, "notes_on_the_results": {"notes": ["Aligned by the mean electrostatic potential, HSE06's valence-band top lies 0.52 eV below r²SCAN's, and its conduction-band bottom 0.16 eV above r²SCAN's, whose gap is 1.63 eV with the supercell's settings. Unless it is said below, a deep level stays put while those edges move, so its depth changes by that edge's shift.", "At a charge of +1, it has 1 Nb at 1.93 Å, where S had 1 Nb at 2.31 Å and 3 Cu at 2.33 Å (of which 3 Cu are now 2.70 to 2.82 Å away), and lies 0.3 Å off the site. At a charge of 0, with one unpaired electron and 75% of the atoms' spin on one Nb, it has 1 Nb at 2.00 Å and 1 Cu at 2.31 Å, where S had 1 Nb at 2.31 Å and 3 Cu at 2.33 Å (of which 2 Cu are now 2.64 to 3.21 Å away), and lies 0.7 Å off the site. At a charge of −1, it has 1 Nb at 2.06 Å and 2 Cu at 2.23 to 2.51 Å, where S had 1 Nb at 2.31 Å and 3 Cu at 2.33 Å (of which 1 Cu is now 3.18 Å away), and lies 1.0 Å off the site.", "At a charge of 0 the defect can capture a hole from the valence-band top, which frees 1.49 eV. The atoms then move, by 3.4 amu^½ Å in mass-weighted distance, and give 0.34 eV to phonons, so the emission peaks at 1.15 eV. By the forces that set off that motion, the phonons' mean energy is 24 meV, and so the Huang–Rhys factor is 14. That makes the band 0.21 eV wide at half its height in the cold, and 0.32 eV at 300 K. The two states' parabolas cross 0.97 eV up, which is the classical barrier to capture without light. Any error in HSE06's gap passes into these energies. Stiff modes rule the phonons' mean energy, so the Huang–Rhys factor is a lower bound. In our tests in GaN, this method's emission peaks were 0.15 to 0.9 eV too low.", "The level (0/−1) lies inside r²SCAN's own conduction band, and would leave the gap if it moved with that edge to HSE06's. The level (0/−1) lies so near the conduction-band bottom that the charge −1 may not be stable. Only the nearest neighbours are listed, so longer bonds may be left out."], "on_the_method": {"known_error": "Twenty donors' levels were 0.15 eV from measured ones on average, but the seven deeper than 0.1 eV were 0.4 off and the worst 1.4; formation energies were 0.5 eV off for Schottky and Frenkel pairs, nearly all in halides, and a like calculation of neutral oxygen vacancies was 0.8 eV off."}}, "run_times": {"this_property": ["Our DFT code, r²SCAN single point (8 atoms, 48 k-points): 9 s on 4 vCPUs (AMD EPYC).", "Our DFT code, HSE06 single point with band energies (8 atoms, 54 k-points, bands at 7 k-points): 76 s on 16 vCPUs (AMD EPYC).", "Our DFT code, r²SCAN single point with band energies (8 atoms, 108 k-points, bands at 4 k-points): 10 s on 4 vCPUs (AMD EPYC).", "Our DFT code, r²SCAN DFPT Γ-point phonons, permittivity and Born charges with their ground state (8 atoms, 96 k-points, further k-points of its own for the field's response): 42 s on 16 vCPUs (AMD EPYC).", "pydefect, finite-size charge corrections, 12 runs: 2 to 3 s each on 4 vCPUs, summing to 26 s.", "Its runs, timed or not, include those on the perfect crystal, and any on an element, but not those behind its hull of competing phases."]}}